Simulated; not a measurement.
{"formula": "SrHo2CuO5", "space_group": "Pnma", "property": "effective masses", "method": {"name": "r²SCAN without spin–orbit coupling or phonons, as the bare bands' conductivity masses, averaged over each edge's carriers at 300 K", "program": "Our DFT code and BoltzTraP2 26.3.1"}, "notes": ["A carrier's mass is the harmonic mean over directions.", "The distance to the next band is the least at one k-point, among the states within 0.1 eV of the edge.", "The masses are averaged over magnetic domains.", "Real 4f levels, which are left out, can lie within the gap, and then take the place of a band edge.", "The moments are held in their order, which a real crystal may have lost at 300 K. Another order, even of nearly the same energy, can halve or double a heavy mass.", "Values are capped at 50 mₑ. A heavier mass is only rough, and the interpolation's noise can make it far too light.", "The remaining notes are on the crystal's structure and ground state.", "Ho is calculated as trivalent, with its 4f electrons held in the core, so their moment and levels are left out. Its PAW file is pslibrary's, regenerated with an added f projector that was set by agreement with VASP.", "r²SCAN can choose the wrong magnetic order, or give one to a crystal that really has none."], "caution": "Some of these results are doubtful; see the notes after them.", "structure": {"cell": {"a": 11.938, "b": 5.574, "c": 7.05}, "sites": [["Sr", "4c", 0.0888, 0.25, 0.0789], ["Ho", "4c", 0.2126, 0.25, 0.615], ["Ho", "4c", 0.4264, 0.25, 0.8955], ["Cu", "4c", 0.3377, 0.25, 0.2816], ["O", "4c", 0.4045, 0.25, 0.5746], ["O", "8d", 0.0665, 0.5075, 0.6665], ["O", "8d", 0.2245, 0.0056, 0.351]], "relaxed_in": "r²SCAN", "starting_structure": "a measured one from the Crystallography Open Database"}, "values": {"electron_mass_mₑ": 14, "electron_masses_by_direction_mₑ": {"along b": 7.5, "along a": 13, "along c": "over 50"}, "electron_density_of_states_mass_mₑ": 12, "effective_density_of_conduction_states_at_300_K_per_cm3": 1.1e+21, "distance_to_the_next_conduction_band_of_its_spin_eV": 0.0, "hole_mass_mₑ": 14, "hole_masses_by_direction_mₑ": {"along a": 8.5, "along b": 14, "along c": 41}, "hole_density_of_states_mass_mₑ": 14, "effective_density_of_valence_states_at_300_K_per_cm3": 1.3e+21, "distance_to_the_next_valence_band_of_its_spin_eV": 0.0}, "ground_state": {"method": "r²SCAN", "program": "our DFT code", "energy_above_hull_meV_per_atom": 28, "magnetic_order_without_4f_moments": "antiferromagnetic"}, "notes_on_the_results": {"notes": ["Electrons: 7.55 mₑ along b, 12.8 along a and 130 along c, with a harmonic mean of 13.8. Their density-of-states mass, with all bands and valleys, is 12.1 mₑ. Two bands of one spin meet at the edge, to within 5 meV.", "The gap of these bands, 1.64 eV, is well under HSE06's, 3.85, but HSE06 can overstate the gaps of such compounds, so either may be the nearer.", "The magnetic cell is twice as large as the crystal's primitive cell. That folds the bands, so the next band can be the same one, brought from another wavevector.", "The remaining notes are on the crystal's structure and ground state.", "Without a U, the gap in r²SCAN of a compound with moments on an open d shell can be several times too narrow."], "on_the_method": {"known_error": "We have no test on magnets or on bands as narrow as its electrons' and holes', whose masses depend strongly on the functional, and whose real carriers often hop as small polarons."}}, "run_times": {"this_property": ["Our DFT code, r²SCAN single point with band energies, 11 runs (72 atoms, 48 k-points, spin-polarised): from 87 s (bands at 2 k-points) to 7.4 min (bands at 104 k-points) on 16 vCPUs (AMD EPYC), summing to 46 min.", "BoltzTraP2, band interpolation and Boltzmann transport (72 atoms, 28 bands, 233 irreducible k-points): 5 s on 4 vCPUs (Intel Xeon).", "Together these used 12 vCPU-hours."]}}